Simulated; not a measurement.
{"formula": "Ta4CoNi", "space_group": "I422", "property": "optical response and colour of a metal", "method": {"name": "r²SCAN", "program": "dft", "known_error": "In our tests on 21 metals, its reflectance near 633 nm missed the measured one by 4 percentage points in the median, but by 19 to 28 in copper, TiN and AuAl₂, and in an earlier test by 38 in VN."}, "notes": ["The spectrum is that of independent particles, without local fields or spin–orbit coupling. The free electrons' damping isn't calculated, but taken as 0.1 eV. The transitions between bands are smeared by 0.1 eV, and their lifetimes, which would smooth peaks and dips, are left out.", "A reflectance is a flat surface's at normal incidence, and the colour is that of its mirror reflection in daylight. They and ε are means over polarisations. The film is free-standing and has that mean ε, and the sunlight is AM1.5G. The sphere is far smaller than the wavelength, and a value for a range is a mean over photon energy.", "The lowest plasmon is taken as the first energy at which ε₁ rises through zero with an ε₂ under 2, or under 5 if that zero is sharp. The strongest peak of energy loss can lie far higher. Over 8 eV ε₁ often grazes zero, so the plasmon can be many eV wide, and another zero could have counted. Its energy hasn't been tested against measurement."], "values": {"unscreened_plasma_energy_of_free_electrons_eV": 3.67, "polarisation_of_plasmon_and_onset": "none, as they are those of the mean ε", "lowest_plasmon_eV": 20.66, "interband_onset_eV": null, "reflectance_percent": {"450 nm": 54, "550 nm": 57, "633 nm": 59, "650 nm": 60}, "permittivity_at_633_nm": {"ε1": -1.7, "ε2": 27}, "interband_ε2": {"0.5 eV": 71, "0.75 eV": 57, "1 eV": 50, "1.25 eV": 43, "1.5 eV": 39, "2 eV": 26, "3 eV": 19, "5 eV": 13}, "plasmonic_quality_−ε1/ε2_at_633_nm": 0.06, "colour_CIELAB": {"L*": 81, "a*": 0, "b*": 3, "C*": 3}, "sunlight_absorbed_by_an_opaque_piece_percent": 38, "daylight_through_a_10_nm_film_percent": 18, "width_of_hyperbolic_range_eV": 0.0, "absorption_of_a_small_sphere_in_water_um2_per_um3": {"400 to 700 nm": 12, "700 to 1350 nm": 3.6}, "mean_interband_ε2_from_800_to_2500_nm": 50}, "structure": {"cell": {"a": 6.134, "c": 4.902}, "sites": [["Ta", "8j", 0.1602, 0.6602, 0.25], ["Co", "2a", 0, 0, 0], ["Ni", "2b", 0, 0, 0.5]], "relaxed_in": "r²SCAN", "starting_structure": "a calculated one from the Materials Project"}, "ground_state": {"method": "r²SCAN", "program": "dft", "energy_above_hull_meV_per_atom": 0, "magnetic_order": "none"}, "notes_on_the_results": {"notes": ["The mean ε₁ first rises through zero at 0.76 eV, but with an ε₂ of 60 that is too damped to count as a plasmon. The lowest zero that is sharp, or has little loss, is the plasmon at 20.66 eV.", "The mean ε₂ of the transitions between bands is already over 1 at 0.3 eV, the lowest energy that is looked at, so no onset is given. A clear window, in which it stays under 1 just above the plasmon, is looked for only where the plasmon lies under 5 eV.", "The absorption of a small sphere of it in water has no strong, clear peak between 0.5 and 5 eV, but rises to 40 μm² per μm³ by 5 eV. The sphere's plasmon needs ε₁ near −3.5 and a small ε₂.", "From 0.66 eV to 0.94 eV, ε₁ is negative for one polarisation and positive for another, and that is the widest of several such stretches. But to count as hyperbolic it has to be larger in size than ε₂ in both, and no such range is 0.05 eV wide. Within that stretch it comes nearest at 0.71 eV, where ε is −5.4 + 63i across c and 5.8 + 58i along c."]}, "run_times": {"this_property": ["r²SCAN single point with independent-particle optics (6 atoms, 9×9×9 k-mesh, 104 bands, k·p interpolation between the k-points): 76 s on 4 vCPUs (AMD EPYC)."]}}